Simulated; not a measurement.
{"material": "perovskite CaTiO₃ with 4 Na for Ca and 4 Ta for Ti in 8 formula units, with its cations in a quasi-random order, stress-free", "wanted": "its permittivity, soft modes and gap, as a capacitor's dielectric", "series": ["perovskite ATiO₃ with 4 Na for A and 4 Ta for Ti in 8 formula units, with its cations in a quasi-random order, stress-free: A changes", "perovskite CaTiO₃ with 4 M for Ca and 4 Ta for Ti in 8 formula units, with its cations in a quasi-random order, stress-free: M changes", "perovskite CaTiO₃ with n times 1 Na for Ca and 1 Ta for Ti, with its cations in a quasi-random order, stress-free: the share changes", "perovskite CaTiO₃ with 4 Na for Ca and 4 M for Ti in 8 formula units, with its cations in a quasi-random order, stress-free: M changes", "perovskite CaTiO₃ with 4 Na for Ca in 8 formula units, made neutral, with its cations in a quasi-random order, stress-free: what makes it neutral changes"], "method": "Plane-wave PAW DFT in VASP 6.6.1 (a patched build, r10), at 0 K and without spin, in a neutral periodic cell, Ca₄Na₄Ti₄Ta₄O₂₄. It has a cutoff of 600 eV, mostly the GW potentials, a correction for Pulay stress, and 8 k-points, moved a quarter of a step off Γ. Its cations' order is the one in that cell whose pair correlations are nearest to a random alloy's. The learned potential PET-MAD searched for distortions from 34 shaken starts, and PBEsol relaxed its lowest 3 minima and went on from the lowest. As the cell repeats, its added Na and Ta atoms form an endless network of sites under 4 Å apart. Each functional relaxed the atoms and the lattice itself, and went on downhill wherever a vibration at Γ was unstable, alone or with a strain, whose stiffness was taken from the learned potential. So only distortions with this cell's period were tried. Force constants are by central differences: along all 117 directions in PBEsol, and along the soft and polar ones (28 in r²SCAN+rVV10 and 43 in the LDA) in the others, with PBEsol's between the rest. Optical permittivities and Born charges are by perturbation theory, which VASP doesn't have for meta-GGAs. So each permittivity that is labelled r²SCAN+rVV10 has that functional's structure and forces, but PBEsol's optical part and Born charges on that structure. For fields of 1 MV/cm, the atoms are relaxed at fixed strain under the field's forces on their zero-field Born charges, with the symmetry that the field leaves. Gaps are on a finer mesh through Γ. A hybrid's is for the r²SCAN+rVV10 structure, as PBEsol's gap there plus the hybrid's change from it on a coarse mesh. The dielectric-dependent hybrid is PBE0 with its share of exact exchange set to 1 over PBEsol's mean optical permittivity there. In r²SCAN+rVV10 the force on an atom of Na has a numerical ripple as it crosses the real-space grid. That was measured by sliding the whole crystal rigidly, at one k-point, and taken off the force constants, though some of it remains in the structure and in the values in a field. ", "definitions": "Permittivities are relative and at fixed strain, for one domain with classical ions at 0 K, and have no part from moving walls, hopping defects or carriers. a, b and c are the conventional axes of the ideal perovskite structure, as this cell deforms them. Where it shears them, values along a, b and c are along the three perpendicular directions that lie nearest to them. A mean is a third of the trace. A numerical range is for every force constant being 0.1 eV/Å² stiffer or softer, and a permittivity is given as over a value where a direction that carries a dipole is too flat to resolve. The permittivity between two fields is the change in electric displacement over the change in field, each applied to the relaxed cell. An axis's soft mode is the lowest transverse vibration that gives at least a tenth of the ions' permittivity along it, or else the one that gives most. Where several give about a tenth, a slight change in the forces can change which that is. A negative frequency is an imaginary one. A polar distortion is one that allows a polarisation which the ions on their ideal sites wouldn't, and may be only a dopant's off-centring. Shifts are from the nearest ideal sites, less the anions' mean shift. Their polarisation has no part from the electrons, and includes that of the atoms that move around a dopant or vacancy, which isn't ferroelectricity. Space groups hold within 0.012 Å, and coordinations are Hoppe's effective ones. A cell's framework is the bonds of the cations on Ti's sites, up to 1.3 times each one's mean length. The cell counts as its phase while it keeps most of the ideal framework's bonds, gains few others, and keeps roughly its shape, so it may be tilted, distorted, or rebuilt around a dopant.", "known_errors": ["Against measurements, where the first method is judged by marks that were set beforehand. In these checks alone, a cell with any polar distortion counts as having a 1/ε of 0, since none of the measured crystals is ferroelectric.", "1/ε of titanates and KTaO₃ at room temperature, in r²SCAN+rVV10, PBEsol and the LDA: 5 values are off by a mean 46%, 61% and 32%, or with signs −43%, −61% and −12% (mark 20%). That misses. Scored again afterwards, with each polar cell's own permittivity: 5 values are off by a mean 36%, 42% and 32%, or with signs −33%, −41% and −12%.", "1/ε of rutile, titanates and BaZrO₃ under 50 K, in r²SCAN+rVV10, PBEsol and the LDA: 6 values are off by a mean 32%, 49% and 31%, or with signs −27%, −49% and −2.7% (mark 20%). That misses.", "1/ε between undoped oxides or their axes, in r²SCAN+rVV10, PBEsol and the LDA: 20 changes are off by 23%, 24% and 26% of their mean size (mark 50%); the sign is right in 20, 20 and 20 of 20 (mark 80%). That passes. Scored again afterwards, with each polar cell's own permittivity: 20 changes are off by 24%, 26% and 26% of their mean size; the sign is right in 20, 19 and 20 of 20.", "1/ε with doping or alloying, in rutile, perovskites and MgO, where Al in rutile has only a sign, in r²SCAN+rVV10, PBEsol and the LDA: 7 changes are off by 132%, 122% and 136% of their mean size (mark 50%); the sign is right in 8, 5 and 7 of 10 (mark 80%). That misses. Scored again afterwards, with each polar cell's own permittivity: 7 changes are off by 62%, 72% and 63% of their mean size; the sign is right in 8, 6 and 7 of 10.", "Whether a crystal, alloy or strained film is ferroelectric when cold, in r²SCAN+rVV10, PBEsol and the LDA: it's right in 17, 15 and 17 of 19 (mark 80%). That passes.", "SrTiO₃'s permittivity between ±1 MV/cm at room temperature, from a fit that is probably extrapolated, and which of two directions in rutile a field lowers more, in r²SCAN+rVV10, PBEsol and the LDA: 1 value is off by 39%, 54% and 17%, or with signs 39%, 54% and 17% (mark 30%); the sign is right in 1, 1 and 1 of 1 (mark 100%). That misses.", "Undoped oxides' soft modes at room temperature, in r²SCAN+rVV10, PBEsol and the LDA: 11 values are off by a mean 17%, 27% and 15%, or with signs −14%, −27% and −9% (mark 15%). That misses.", "Undoped oxides' lattice constants at room temperature, in r²SCAN+rVV10, PBEsol and the LDA: 12 values are off by a mean 0.2%, 0.3% and 1.2%, or with signs −0.2%, −0.3% and −1.2% (mark 0.5%). That passes.", "Undoped oxides' optical permittivity, which for the first method is PBEsol's on its structure, in r²SCAN+rVV10, PBEsol and the LDA: 7 values are off by a mean 15%, 16% and 15%, or with signs 15%, 16% and 15% (mark 10%). That misses.", "Undoped oxides' gaps, mostly optical ones, in HSE06, the dielectric-dependent hybrid, r²SCAN+rVV10, PBEsol and the LDA: 18 values are off by a mean 8%, 6%, 29%, 42% and 40%, or with signs −2.6%, 3.0%, −29%, −42% and −40% (mark 10%); 11 changes are off by 38%, 20%, 38%, 48% and 43% of their mean size (mark 50%); the sign is right in 10, 11, 10, 9 and 10 of 11 (mark 80%). That passes.", "Undoped CaTiO₃'s permittivity in r²SCAN+rVV10 is about 290 to 590 along its axes, against a measured 170 at room temperature (quoted by Železný and others).", "A ferroelectric cell's permittivity is that of one frozen domain. So a dopant or strain that makes it more polar can lower it here, and yet raise it at room temperature, by bringing the Curie point nearer. No such permittivity has a check against measurements.", "A finer k-mesh moved a soft mode's force constant by up to 0.1 eV/Å² in rutile, anatase and SrTiO₃, which is about 3% of a permittivity of 100, and 30% of one of 1,000. Equivalent axes can differ by as much. Four cases were repeated whole on finer meshes, which moved their gaps by under 1%.", "In the first 63 repeats in Quantum ESPRESSO, with other potentials, PBEsol's 1/ε differed by a median 3%.", "A doped cell is one arrangement, and not an average over them. So the arrangement, and the cell's shape, can decide the sign of a change, and of a trend with the share.", "The learned potential slightly favours polar forms. Of the first 135 cells that were searched again from another seed, two ended lower, by 1 and 4 meV per formula unit. "], "doubts": ["Some of these results are doubtful; see the notes after them."], "static_permittivity_along_a_b_c": {"r²SCAN+rVV10": [112, 78.9, 135], "PBEsol": [126, 88.5, 160], "LDA": [83.8, 74.5, 90.9]}, "principal_static_permittivities": {"r²SCAN+rVV10": [78.6, 111, 136], "PBEsol": [88.2, 126, 160], "LDA": [67.9, 88.7, 92.5]}, "optical_permittivity_along_a_b_c": {"PBEsol on the r²SCAN+rVV10 structure": [5.61, 5.52, 5.67], "PBEsol": [5.59, 5.49, 5.66], "LDA": [5.65, 5.58, 5.7]}, "along c (the most polarisable axis in PBEsol)": {"static_permittivity's_numerical_range": {"r²SCAN+rVV10": [126, 146], "PBEsol": [146, 176], "LDA": [87.1, 95.4]}, "permittivity_between_fields_of_±1_MV_per_cm": {"r²SCAN+rVV10": 108, "PBEsol": 117, "LDA": 89.1}, "polarisation_gained_in_each_field_uC_per_cm2": {"r²SCAN+rVV10": [9.54, 9.38], "PBEsol": [9.81, 10.73], "LDA": [8.0, 7.59]}, "energy_stored_in_each_field_J_per_cm3": {"r²SCAN+rVV10": [4.31, 4.31], "PBEsol": [4.28, 4.77], "LDA": [3.96, 3.71]}}, "soft_mode_along_a_b_c_per_cm": {"r²SCAN+rVV10": [63, 101, 82], "PBEsol": [56, 94, 76], "LDA": [131, 111, 149]}, "its_share_of_the_ions'_permittivity": {"r²SCAN+rVV10": [0.25, 0.11, 0.12], "PBEsol": [0.34, 0.23, 0.24], "LDA": [0.11, 0.17, 0.1]}, "the_cell's_lowest_and_highest_optical_vibration_per_cm": {"PBEsol": [56, 895]}, "gap_eV": {"r²SCAN+rVV10": 2.96, "PBEsol": 2.53, "LDA": 2.56, "HSE06": 4.09, "dielectric-dependent hybrid": 4.19}, "dielectric-dependent_hybrid's_share_of_exact_exchange": 0.179, "space_group": {"r²SCAN+rVV10": "P1, with a polar distortion", "PBEsol": "P1, with a polar distortion", "LDA": "P1, with a polar distortion"}, "a_b_c_A": {"r²SCAN+rVV10": [3.847, 3.853, 3.835], "PBEsol": [3.852, 3.859, 3.84], "LDA": [3.814, 3.816, 3.801]}, "angles_deg": {"r²SCAN+rVV10": [89.9, 89.9, 91.0], "PBEsol": [90.0, 89.9, 91.0], "LDA": [90.0, 89.8, 91.2]}, "volume_per_formula_unit_A3": {"r²SCAN+rVV10": 56.82, "PBEsol": 57.07, "LDA": 55.32}, "mean_polar_shift_of_Ti_along_a_b_c_A": {"r²SCAN+rVV10": [-0.023, 0.085, -0.003], "PBEsol": [-0.031, 0.088, 0.002], "LDA": [0.056, 0.073, -0.013]}, "mean_angle_at_the_anions_that_join_octahedra_deg": {"r²SCAN+rVV10": 154.6, "PBEsol": 155.2, "LDA": 153.7}, "what_explains_them_in_r²SCAN+rVV10": {"by_element": {"Ca": {"mean_bond_A": 2.463, "shortest_bond_A": 2.313, "coordination": 7.8, "largest_shift_A": 0.34, "mean_PBEsol_born_charge_along_a_b_c_e": [2.44, 2.39, 2.39]}, "Na": {"mean_bond_A": 2.529, "shortest_bond_A": 2.333, "coordination": 7.7, "largest_shift_A": 0.25, "mean_PBEsol_born_charge_along_a_b_c_e": [1.08, 1.12, 1.1]}, "Ti": {"mean_bond_A": 1.949, "shortest_bond_A": 1.82, "coordination": 5.7, "largest_shift_A": 0.15, "mean_PBEsol_born_charge_along_a_b_c_e": [6.73, 6.58, 6.99]}, "Ta": {"mean_bond_A": 1.976, "shortest_bond_A": 1.937, "coordination": 6.0, "largest_shift_A": 0.06, "mean_PBEsol_born_charge_along_a_b_c_e": [7.92, 7.76, 7.98]}, "O": {"largest_shift_A": 0.53, "mean_PBEsol_born_charge_along_a_b_c_e": [-3.03, -2.98, -3.08]}}, "framework's_bonds": {"ideal": 48, "lost": 0, "new": 0}, "valence_edge": {"over_the_mean_potential_at_the_oxygen_cores_eV": 122.11, "elements'_shares": {"O": 0.96}}, "conduction_edge": {"over_the_mean_potential_at_the_oxygen_cores_eV": 125.06, "elements'_shares": {"Ti": 0.74, "Ta": 0.2, "O": 0.05}}}, "changes": {"from": "perovskite CaTiO₃, stress-free", "1000 over the mean static permittivity": {"r²SCAN+rVV10": 7.2, "PBEsol": 7.8, "LDA": 6.8, "methods_agree_on_the_sign": "yes", "note": "In PBEsol this change is only an estimate, since a direction in the cell that it's compared with is too flat to resolve. With a force constant of 0.02 eV/Å² there, 1000 over that cell's permittivity is 0.2, but it could be from 0 to 0.9."}, "the permittivity between fields of ±1 MV/cm along the most polarisable axis": {"r²SCAN+rVV10": -83.0, "PBEsol": -91.0, "LDA": -59.9, "methods_agree_on_the_sign": "yes"}, "the gap, in eV": {"r²SCAN+rVV10": 0.12, "PBEsol": 0.1, "LDA": 0.14, "HSE06": 0.12, "dielectric-dependent hybrid": 0.33, "methods_agree_on_the_sign": "yes"}}, "r²SCAN+rVV10_structure": {"cell_A": [[7.693, -0.069, 0.007], [-0.069, 7.706, 0.003], [0.007, 0.003, 7.669]], "fractional_positions": {"Ca": "0.0362 0.9973 0.9962; 0.9834 0.0278 0.4969; 0.0244 0.4713 0.0024; 0.4752 0.0332 0.4987", "Na": "0.9961 0.5133 0.5012; 0.5029 0.9968 0.9987; 0.5058 0.4776 0.0018; 0.4694 0.5052 0.5022", "Ti": "0.2450 0.2513 0.2482; 0.2490 0.2663 0.7462; 0.2576 0.7592 0.7517; 0.7399 0.2579 0.2525", "Ta": "0.2544 0.7471 0.2508; 0.7462 0.2533 0.7522; 0.7482 0.7493 0.2508; 0.7483 0.7487 0.7496", "O": "0.2676 0.2784 0.9989; 0.0033 0.2047 0.2179; 0.2901 0.9980 0.2206; 0.2267 0.2085 0.4994; 0.9993 0.2042 0.7805; 0.2863 0.9942 0.7780; 0.1918 0.7280 0.0001; 0.0011 0.7940 0.2941; 0.2067 0.4973 0.2742; 0.3018 0.7731 0.5003; 0.9980 0.7950 0.7076; 0.2060 0.4969 0.7267; 0.7189 0.2131 0.0012; 0.5046 0.2822 0.2864; 0.7132 0.9958 0.3019; 0.7958 0.2784 0.4997; 0.5003 0.2847 0.7116; 0.7092 0.9983 0.6994; 0.7905 0.8048 0.0005; 0.5009 0.7080 0.2023; 0.7954 0.5001 0.2054; 0.7149 0.6952 0.5004; 0.4999 0.7111 0.7942; 0.7956 0.5005 0.7983"}}, "notes_on_the_results": {"doubts": ["In r²SCAN+rVV10, PBEsol and the LDA the cell is polar, so its permittivity may be a frozen ferroelectric's, and far from that at room temperature."]}, "run_times": ["a search with the learned potential PET-MAD, 3 runs (20 to 40 atoms): 93 to 147 s each on 16 vCPUs (AMD EPYC, Intel Xeon).", "PBEsol relaxation in VASP, 4 runs (40 atoms): 364 to 482 s each on 32 vCPUs (AMD EPYC, Intel Xeon).", "PBEsol forces on displaced atoms in VASP, 13 runs (40 atoms): 985 to 1,915 s each on 32 vCPUs (AMD EPYC, Intel Xeon).", "r²SCAN+rVV10 relaxation in VASP, 2 runs (40 atoms): 1,214 to 1,720 s each on 32 vCPUs (Intel Xeon).", "PBEsol permittivity and Born charges by perturbation theory in VASP, 2 runs (40 atoms): 1,272 to 1,926 s each on 32 vCPUs (AMD EPYC).", "r²SCAN+rVV10 forces on displaced atoms in VASP, 11 runs (40 atoms): 861 to 1,524 s each on 32 vCPUs (AMD EPYC, Intel Xeon).", "r²SCAN+rVV10 forces on a crystal that slides across the grid in VASP, 9 runs (20 to 40 atoms): 260 to 2,688 s each on 16 vCPUs (AMD EPYC, Intel Xeon).", "r²SCAN+rVV10 relaxation under constant forces in VASP, 8 runs (40 atoms): 722 to 1,629 s each on 32 vCPUs (AMD EPYC, Intel Xeon).", "r²SCAN+rVV10 levels on a fine mesh in VASP (40 atoms): 789 s on 32 vCPUs (AMD EPYC).", "PBEsol relaxation under constant forces in VASP, 2 runs (40 atoms): 319 to 442 s each on 32 vCPUs (Intel Xeon).", "PBEsol levels on a fine mesh in VASP, 2 runs (40 atoms): 365 to 612 s each on 32 vCPUs (AMD EPYC, Intel Xeon).", "LDA relaxation in VASP, 2 runs (40 atoms): 385 to 1,211 s each on 32 vCPUs (AMD EPYC).", "LDA forces on displaced atoms in VASP, 10 runs (40 atoms): 142 to 1,344 s each on 32 vCPUs (AMD EPYC, Intel Xeon).", "LDA permittivity and Born charges by perturbation theory in VASP (40 atoms): 910 s on 32 vCPUs (AMD EPYC).", "LDA relaxation under constant forces in VASP, 2 runs (40 atoms): 276 to 387 s each on 32 vCPUs (AMD EPYC, Intel Xeon).", "LDA levels on a fine mesh in VASP (40 atoms): 387 s on 32 vCPUs (Intel Xeon).", "HSE06 single point in VASP, 3 runs (20 to 40 atoms): 455 to 3,315 s each on 32 vCPUs (AMD EPYC, Intel Xeon).", "dielectric-dependent hybrid single point in VASP (40 atoms): 1,061 s on 32 vCPUs (Intel Xeon).", "PBEsol relaxation in VASP, 5 runs (20 atoms): 74 to 219 s each on 16 vCPUs (AMD EPYC, Intel Xeon).", "PBEsol forces on displaced atoms in VASP, 4 runs (20 atoms): 404 to 636 s each on 16 vCPUs (AMD EPYC, Intel Xeon).", "r²SCAN+rVV10 relaxation in VASP, 2 runs (20 atoms): 630 to 1,005 s each on 16 vCPUs (AMD EPYC).", "PBEsol permittivity and Born charges by perturbation theory in VASP, 2 runs (20 atoms): 524 to 872 s each on 16 vCPUs (AMD EPYC).", "r²SCAN+rVV10 forces on displaced atoms in VASP, 6 runs (20 atoms): 498 to 1,066 s each on 16 vCPUs (AMD EPYC, Intel Xeon).", "LDA relaxation in VASP, 2 runs (20 atoms): 141 to 160 s each on 16 vCPUs (AMD EPYC).", "LDA forces on displaced atoms in VASP, 3 runs (20 atoms): 151 to 623 s each on 16 vCPUs (AMD EPYC).", "PBEsol levels on a fine mesh in VASP, 2 runs (20 atoms): 107 to 158 s each on 16 vCPUs (AMD EPYC, Intel Xeon)."]}